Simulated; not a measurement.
{"formula": "Ga2TeS4", "space_group": "I4/m", "property": "band gap under pressure", "method": {"name": "r²SCAN+rVV10, from cells of slightly less and more volume with the shape and atoms relaxed, at 0 K", "program": "dft", "known_error": "In our tests of r²SCAN on nine mostly stiff crystals without moments, the gap's dE/d ln V was on average 1.0 eV from the measured one and its dE/dP 7 meV per GPa, though a soft crystal's error per GPa can be many times that."}, "notes": ["The slopes leave out spin–orbit coupling, which can change them.", "The remaining notes are on the crystal's structure and ground state.", "The gap in r²SCAN+rVV10 is typically 20 to 30% too narrow, by our tests."], "caution": "Some of these results are doubtful; see the notes after them.", "structure": {"cell": {"a": 7.246, "c": 6.138}, "sites": [["Ga", "4d", 0, 0.5, 0.25], ["Te", "2a", 0, 0, 0], ["S", "8h", 0.1662, 0.333, 0]], "relaxed_in": "r²SCAN+rVV10", "starting_structure": "a calculated one from the Alexandria database"}, "values": {"gap_slope_with_pressure_meV_per_GPa": -8.1, "gap_slope_with_log_volume_eV": 0.21, "least_direct_gap_slope_with_log_volume_eV": 1.31, "hydrostatic_bulk_modulus_GPa": 26.5}, "ground_state": {"method": "r²SCAN+rVV10", "program": "dft", "energy_above_hull_meV_per_atom": 8, "band_gap_eV": 2.03, "band_gap_with_spin_orbit_eV": 2.03, "magnetic_order": "none"}, "notes_on_the_results": {"notes": ["With 2% less and more volume (steps of 0.02 in ln V), and the shape and atoms relaxed, the pressure changes by +0.57 and −0.49 GPa, which is a bulk modulus of 26.5 GPa. Each 1% of volume changes a by 0.44% and c by 0.12%.", "The r²SCAN+rVV10 gap changes by −2 meV when squeezed and by +7 meV when stretched, so dE/d ln V is 0.21 eV and dE/dP is −8.1 meV per GPa. The two sides differ, so that slope is rough.", "The least direct gap changes by −25 meV when squeezed and by +27 meV when stretched, so its dE/d ln V is 1.31 eV and its dE/dP is −49.4 meV per GPa.", "A slope of under 1 eV in the volume is within the method's error, so even its sign is unsure."]}, "run_times": {"this_property": ["r²SCAN+rVV10 relaxation in a fixed cell, 5 runs (7 atoms, 256 k-points): from 8 s (2 steps) to 13 s (4 steps) on 16 vCPUs (AMD EPYC), summing to 47 s.", "r²SCAN+rVV10 single point with band energies, 3 runs (7 atoms, 4×4×4 k-mesh, bands at 39 k-points): 9 to 11 s each on 4 vCPUs (AMD EPYC), summing to 30 s.", "Together these used 15 vCPU-minutes."]}}